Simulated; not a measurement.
{"formula": "Ca3(AsO4)2", "space_group": "R-3m", "property": "refractive index and optical absorption", "method": {"name": "r²SCAN by independent particles, moved to HSE06's gap, without excitons, local fields, phonons or spin–orbit coupling", "program": "dft", "known_error": "In our tests on 54 crystals with direct gaps over 1.2 eV, it missed the refractive index measured below the gap by 3% on average, while Abbe numbers were about a quarter too high, and absorption near the edge was often only half the measured."}, "notes": ["The onsets share the error of HSE06's gap. In our tests on 19 crystals other than halides to which it gave over 6 eV, HSE06 missed the measured gap, mostly an edge of absorption, by 0.65 eV on average, and was usually too narrow.", "The remaining notes are on the crystal's structure and ground state.", "The gap in r²SCAN is typically 20 to 30% too narrow, by our tests."], "structure": {"cell": {"a": 5.479, "c": 18.813}, "sites": [["Ca", "3a", 0, 0, 0], ["Ca", "6c", 0, 0, 0.1986], ["As", "6c", 0, 0, 0.4044], ["O", "6c", 0, 0, 0.3158], ["O", "18h", 0.1649, 0.8351, 0.1003]], "relaxed_in": "r²SCAN", "starting_structure": "a guess, made by putting other elements into another crystal's structure, and relaxing or resizing it with learned potentials"}, "values": {"refractive_index_at_long_wavelengths": 1.78, "electronic_permittivity": 3.16, "refractive_index_at_589_nm": 1.8, "refractive_index_at_589_nm_by_polarisation": {"across c": 1.79, "along c": 1.81}, "birefringence_at_long_wavelengths": 0.015, "birefringence_at_589_nm": 0.014, "abbe_number": 55, "onset_of_direct_absorption_at_1_per_μm_eV": 6.51, "onset_above_band_gap_eV": 0.37, "onset_of_direct_absorption_at_10_per_μm_eV": 7.0, "direct_absorption_at_589_nm_per_μm": 0, "efficiency_of_an_ideal_solar_cell_0.5_μm_thick_by_direct_absorption_percent": 0.0}, "ground_state": {"method": "r²SCAN", "program": "dft", "energy_above_hull_meV_per_atom": 24, "magnetic_order": "none"}, "notes_on_the_results": {"notes": ["Every transition is moved up by 1.11 eV, which makes the least direct gap 6.14 eV, as in HSE06. That is also its band gap.", "The transition across r²SCAN's least direct gap, at Γ, is forbidden or nearly so: its Kane energy 2|p|²/m is under 0.01 eV. The first transition at that point whose mean Kane energy is 1 eV or more lies 0.37 eV higher.", "Direct absorption that is under 1 per μm, but can still matter in a thick piece, begins at the least direct gap of 6.14 eV.", "Some polarisation reaches 1 per μm at 6.50 eV, and at 6.72 eV all of them do, a spread of 0.22 eV. By axis, it is first reached at 6.50 eV across c and 6.72 eV along c.", "Up to 13 eV, the mean ε₂, smoothed, has peaks of 4.3 at 8.7 eV, 4.3 at 9.5 eV and 4.1 at 11.9 eV.", "The remaining notes are on the crystal's structure and ground state.", "The crystal lies 24 meV per atom above another structure of this formula, one from the Materials Project in space group R3."]}, "run_times": {"this_property": ["HSE06 single point with band energies (13 atoms, 36 k-points, bands at 2 k-points): 12 s on 16 vCPUs (AMD EPYC).", "r²SCAN single point with independent-particle optics, 2 runs (13 atoms, 100 k-points): 8 s (1 k-point for the optics, 39 empty bands) and 4.5 min (52 empty bands) on 4 vCPUs (AMD EPYC).", "Together these used 22 vCPU-minutes."]}}